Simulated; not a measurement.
{"formula": "ScPtSb", "space_group": "F-43m", "property": "point defect", "of": {"defect": "N on Sb's site"}, "method": {"name": "HSE06 supercell at one k-point, with the atoms held where r²SCAN left them after a search in PBEsol, and corrected for its size", "program": "VASP 6.6.1, with our DFT code for the band gap and the permittivities, our DFT code for the step to the valence-band top, and pydefect 0.10.1 for the correction", "known_error": "This sort of defect wasn't checked systematically, but donors' levels deeper than 0.1 eV were 0.3 eV from measured ones on average, and anion vacancies' 0.5 eV. Any check of this hybrid's levels against measurement, here or in the notes, used r²SCAN's step from the supercell's highest filled level to the valence-band top. None was repeated with the hybrid's own step, which is used here. That step is calculated in our DFT code, and is taken to be the same in VASP."}, "notes": ["An electron that might trap itself beside it wasn't sought. Only the nearest neighbours are listed, so longer bonds may be left out.", "The remaining notes are on the crystal's structure and ground state.", "With spin–orbit coupling a gap in r²SCAN is usually too narrow, so it needn't be nearer the real one than the gap without."], "caution": "Some of these results are doubtful; see the notes after them.", "values": {"host_band_gap_eV": 0.94, "stable_charges": [0, -1, -2, -3, -4], "further_charges_may_be_stable": true, "transition_levels": [{"charges": "0/-1", "above_valence_band_eV": null, "below_conduction_band_eV": null}, {"charges": "-1/-2", "above_valence_band_eV": null, "below_conduction_band_eV": null}, {"charges": "-2/-3", "above_valence_band_eV": null, "below_conduction_band_eV": null}, {"charges": "-3/-4", "above_valence_band_eV": null, "below_conduction_band_eV": null}]}, "structure": {"cell": {"a": 6.352}, "sites": [["Sc", "4a", 0, 0, 0], ["Pt", "4c", 0.25, 0.25, 0.25], ["Sb", "4b", 0.5, 0.5, 0.5]], "relaxed_in": "r²SCAN", "starting_structure": "a calculated one from the Materials Project"}, "ground_state": {"method": "r²SCAN", "program": "our DFT code", "energy_above_hull_meV_per_atom": 0, "magnetic_order": "none"}, "notes_on_the_results": {"notes": ["Charges from +2 to −4 were calculated, in a supercell of 48 atoms whose images lie 11.0 Å apart. There, at one mean-value k-point, away from Γ, VASP relaxed 28 defect structures with PBEsol, and then, with r²SCAN, the best at each charge that the defect held. A relaxation stops, often at its first step in the second functional, once it is predicted to gain under 4 meV more in the first or 8 meV in the second, and that gain is counted. One that runs out of steps may have up to 50 meV left. The size correction (after Kumagai and Oba) uses a static permittivity of 18.7.", "VASP then ran HSE06 on five of the defect's structures and on the perfect cell, with the atoms held. Those are the states that were stable in r²SCAN or might become so, and the hybrid hasn't tested any other charge. The valence-band top is the perfect cell's highest level, moved by HSE06's own step from its k-point to the true top, and the gap of 0.9 eV is HSE06's by our DFT code. These values leave out spin–orbit coupling, which narrows the ground state's gap by 0.16 eV. The step from the perfect cell's highest filled level to the valence-band top is 0.58 eV, by two HSE06 runs in our DFT code on r²SCAN's structures: the perfect supercell at its one k-point, and the crystal's own cell on a k-mesh. Having only one k-point shifts that level, usually downwards through the exact exchange, and counting the step from it cancels that error.", "A carrier that is widely spread in r²SCAN isn't shown to be localised in the hybrid. In so small a cell its exchange with itself and the size correction then make its level too deep, so that isn't settled. In our tests such acceptors came out 0.15 to 0.35 eV deeper than measured.", "As the Fermi level rises through the gap, the defect's charge goes from 0 to −1, then −2, then −3, then −4. (0/−1) isn't settled: at a charge of 0, a further hole may well be held like the one before it, but this method can't show by how much. (−1/−2) isn't settled, and came out 0.33 eV above the valence-band top and 0.61 eV below the conduction-band bottom. (−2/−3) isn't settled, and came out 0.47 eV above the valence-band top and 0.47 eV below the conduction-band bottom. (−3/−4) isn't settled, and came out 0.66 eV above the valence-band top and 0.28 eV below the conduction-band bottom. It isn't known whether the defect can turn positive.", "Counting from the valence-band top, the study from r²SCAN's energies, in the same gap, has (0/−1) not settled; (−1/−2) at 0.26 eV; (−2/−3) at 0.46 eV; (−3/−4) at 0.54 eV.", "At a charge of −1, with one unpaired electron and 72% of the atoms' spin on four Sc, one Pt and one N, it has 3 Sc at 2.10 Å and 1 Pt at 2.77 Å, where Sb had 4 Pt at 2.75 Å and 6 Sc at 3.18 Å (of which 3 Sc are now 4.09 to 4.20 Å away and 3 Pt are now 2.98 to 4.24 Å away), and lies 1.4 Å off the site. At a charge of −2, it has 3 Sc at 2.06 Å and 1 Pt at 2.85 Å, where Sb had 4 Pt at 2.75 Å and 6 Sc at 3.18 Å (of which 3 Sc are now 4.16 to 4.25 Å away and 3 Pt are now 2.99 to 4.27 Å away), and lies 1.5 Å off the site. At a charge of −3, with one unpaired electron, it has 3 Sc at 1.92 to 2.12 Å and 1 Pt at 2.16 Å, where Sb had 4 Pt at 2.75 Å and 6 Sc at 3.18 Å (of which 3 Sc are now 3.64 to 4.48 Å away and 3 Pt are now 3.31 to 4.00 Å away), and lies 1.5 Å off the site, and one Sc atom has moved 2.3 Å towards the defect's site. At a charge of −4, it has 3 Sc at 1.91 to 2.12 Å and 1 Pt at 2.15 Å, where Sb had 4 Pt at 2.75 Å and 6 Sc at 3.18 Å (of which 3 Sc are now 3.60 to 4.45 Å away and 3 Pt are now 3.32 to 3.99 Å away), and lies 1.5 Å off the site, and one Sc atom has moved 2.3 Å towards the defect's site.", "This method has missed carriers that trap themselves on low-spin Co in its oxides, so it may miss one on Pt here, and a level near a band edge may in truth be deeper. That near the conduction-band bottom, and at so high a charge, (−3/−4) may not lie in the gap at all, given the error of the correction for the cell's size.", "These further numbers aren't settled. By HSE06's own states, at 0, −1, −2, −3 and −4, (0/−1) lies 0.02 eV inside the valence band. The energy of so spread a hole depends on the cell. At its one k-point, the perfect crystal's highest filled level lies 0.58 eV below the valence-band top, and the hole gains up to 0.13 eV by exchange with itself.", "The remaining notes are on the crystal's structure and ground state.", "Without spin–orbit coupling, a narrow gap in r²SCAN of a compound of Sb, Te, Hg or Tl can be too wide as well as too narrow."]}, "run_times": {"this_property": ["Our DFT code, r²SCAN single point (3 atoms, 5×5×5 k-mesh): 4 s on 4 vCPUs (Intel Xeon).", "Our DFT code, HSE06 single point (3 atoms, 6×6×6 k-mesh): 6 s on 16 vCPUs (AMD EPYC).", "Our DFT code, r²SCAN single point with band energies (3 atoms, 7×7×7 k-mesh, bands at 4 k-points): 6 s on 4 vCPUs (AMD EPYC).", "Our DFT code, r²SCAN DFPT Γ-point phonons, permittivity and Born charges with their ground state (3 atoms, 7×7×7 k-mesh, further k-points of its own for the field's response): 21 s on 4 vCPUs (Intel Xeon).", "pydefect, finite-size charge corrections, 35 runs: 1 to 3 s each on 4 vCPUs, summing to 84 s.", "Our DFT code, HSE06 single point of the perfect supercell for the step to the valence-band top (48 atoms, 1 k-point): 25 s on 16 vCPUs (Intel Xeon).", "Our DFT code, HSE06 single point with band edges for the step to the valence-band top (3 atoms, 392 k-points): 17 s on 16 vCPUs (Intel Xeon).", "Its runs, timed or not, include those on the perfect crystal, and the semilocal search for the defect's structures."]}}